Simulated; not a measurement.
{"formula": "Ba3Sr3NbO8", "space_group": "R-3m", "property": "band gap", "method": {"name": "HSE06, without phonons or spin–orbit coupling", "program": "dft", "known_error": "In our tests HSE06 left no gap in two magnets that are measured to have one of about 1 eV or more."}, "notes": ["The calculation keeps the crystal's symmetry, so it could miss a gap that needs orbitals or charges to order, or atoms to pair.", "The remaining notes are on the crystal's structure and ground state.", "Without a U, r²SCAN can turn an insulating oxide or halide with moments into a metal.", "r²SCAN can give a metal moments that are too large, or that the real one lacks, and can choose the wrong order."], "caution": "The crystal's structure or ground state is in some doubt; see the notes after the results.", "values": {"band_gap_eV": 0.0}, "structure": {"cell": {"a": 7.274, "c": 18.722}, "sites": [["Ba", "9d", 0.5, 0, 0.5], ["Sr", "9e", 0.5, 0, 0], ["Nb", "3a", 0, 0, 0], ["O", "6c", 0, 0, 0.2573], ["O", "18h", 0.1322, 0.8678, 0.0612]], "relaxed_in": "r²SCAN", "starting_structure": "a calculated one from the Alexandria database"}, "ground_state": {"method": "r²SCAN", "program": "dft", "energy_above_hull_meV_per_atom": 90, "band_gap_eV": 0.0, "magnetic_order": "ferromagnetic", "kind_of_order_is_decided_in_this_method": false}, "notes_on_the_results": {"notes": ["It isn't counted as a half-metal in HSE06: the majority spin has a gap of 0.11 eV, but the Fermi level lies at or beyond its lower edge.", "The remaining notes are on the crystal's structure and ground state.", "The magnetic order is undecided, since no order with opposed spins was tried.", "The ground state's Fermi level lies about 1.0 eV above a gap of about 2.8 eV, with 1 electron between them for every 15 atoms."]}, "run_times": {"this_property": ["HSE06 single point with band energies (15 atoms, 4×4×4 k-mesh, bands at 2 k-points, spin-polarised): 66 s on 16 vCPUs (AMD EPYC).", "PBEsol+U single point (15 atoms, 2×2×2 k-mesh, spin-polarised): 7 s on 4 vCPUs (AMD EPYC).", "HSE06 single point (15 atoms, 4×4×4 k-mesh, spin-polarised): 42 s on 16 vCPUs (AMD EPYC).", "Together these used 29 vCPU-minutes."]}}